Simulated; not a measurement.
{"formula": "Na2GaVF8", "space_group": "Cmmm", "property": "magnetic ground state among collinear orders", "method": {"name": "r²SCAN+U (U = 1 eV on V)", "program": "dft", "known_error": "On oxides and halides with a U in our tests, it told rightly whether a magnet has a net moment or is an antiferromagnet in 158 of 184, missed measured ordered moments by 0.3 μB on average, and gave an order to 10 of 11 that really have none. Its competing phases and elements may have used any of our builds. Put on one zero, their energies agreed within 0.13 meV per atom in nine of ten, but about one magnetic run in fifty ended in another state."}, "notes": ["The moments are spins alone, and a site's is that within a sphere whose radius is about 0.4 of its atom's shortest bond.", "In our tests on five chlorides and bromides, the gap in r²SCAN with a U was up to 1.5 eV too narrow. We have tested no fluoride, whose gap may be several eV too narrow."], "caution": "Some of these results are doubtful; see the notes after them.", "structure": {"cell": {"a": 6.855, "b": 7.12, "c": 6.197}, "sites": [["Na", "4k", 0, 0, 0.2463], ["Ga", "2b", 0.5, 0, 0], ["V", "2c", 0.5, 0, 0.5], ["F", "4g", 0.2342, 0, 0], ["F", "4h", 0.2268, 0, 0.5], ["F", "8n", 0, 0.3253, 0.2452]], "relaxed_in": "r²SCAN+U (U = 1 eV on V)", "starting_structure": "a calculated one from the Alexandria database"}, "values": {"magnetic_order": "ferromagnetic", "kind_of_order_is_decided_in_this_method": false, "net_moment_μB_per_formula_unit": 2.0, "magnetisation_T": 0.15, "site_moments_μB": {"V": 1.5}, "list_of_orders": [{"order": "spins opposed in half of the V–V pairs at 4.94 Å and all at 6.20 Å", "energy_meV_per_magnetic_atom": -0.2}, {"order": "spins opposed in none of the V–V pairs at 4.94 Å and all at 6.20 Å", "energy_meV_per_magnetic_atom": -0.2}, {"order": "spins opposed in all of the V–V pairs at 4.94 Å and all at 6.20 Å", "energy_meV_per_magnetic_atom": -0.2}, {"order": "spins opposed in half of the V–V pairs at 4.94 Å and none at 6.20 Å", "energy_meV_per_magnetic_atom": 0.0}, {"order": "parallel spins", "energy_meV_per_magnetic_atom": 0}]}, "ground_state": {"method": "r²SCAN+U", "program": "dft", "energy_above_hull_meV_per_atom": 25}, "notes_on_the_results": {"notes": ["By their coarse meshes of k-points, the list's energies can be several meV off.", "The lowest orders that were compared lie within 1 meV per magnetic atom of each other, so in this method the crystal would order only below about 10 K, if at all, unless other pairs of spins couple more strongly.", "The magnetic order is undecided, since the lowest states are too close to rank with confidence. One of them has opposed spins and no net moment, and the values are for another.", "No state is clearly lower than this one, of those found from seven collinear starts. The list's distances and energies, per V, are from rougher runs with fewer k-points, on the structure relaxed from parallel spins. With the full k-points, and relaxed only where that promised a gain, the best other state lies 0.2 meV per V lower. That is so slight that parallel spins are shown by convention. The list leaves out further states, from 0.0 up.", "The electrons with a U may settle in several states, and this is the lowest that a search found in this cell."]}}